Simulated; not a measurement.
{"formula": "Sr3Pt2Zn9", "space_group": "Immm", "property": "plasma frequency and Fermi velocity", "method": {"name": "r²SCAN", "program": "The DFT code and BoltzTraP2 26.3.1", "known_error": "In our tests on 28 metals, its plasma frequencies missed the measured ones by 13% in the median and were mostly too high, most of all in the magnets Fe and FeSn, at 1.7 and 2.6 times the measured."}, "notes": ["BoltzTraP2 interpolated the bands from 2349 irreducible k-points. The sums over the Fermi surface are at 300 K, without spin–orbit coupling. The plasma frequency is Drude's, unscreened. All electrons are taken to have one mean free path λ, which isn't calculated. Correlations that make electrons heavier are left out."], "values": {"plasma_frequency_eV": 4.12, "rms_fermi_velocity_1e5_m_per_s": 5.76, "resistivity_times_mean_free_path_1e-16_ohm_m2": 18.1, "lowest_plasma_frequency_eV": 3.4, "highest_plasma_frequency_eV": 4.74, "resistivity_times_mean_free_path_along_best_axis_1e-16_ohm_m2": 13.6, "resistivity_times_mean_free_path_along_worst_axis_1e-16_ohm_m2": 26.7}, "structure": {"cell": {"a": 4.39, "b": 9.545, "c": 13.101}, "sites": [["Sr", "2a", 0, 0, 0], ["Sr", "4i", 0, 0, 0.3098], ["Pt", "4h", 0, 0.216, 0.5], ["Zn", "2d", 0.5, 0, 0.5], ["Zn", "8l", 0, 0.2847, 0.1169], ["Zn", "8l", 0, 0.3462, 0.3271]], "relaxed_in": "r²SCAN", "starting_structure": "a calculated one from the Alexandria database"}, "ground_state": {"method": "r²SCAN", "program": "dft", "energy_above_hull_meV_per_atom": 70, "magnetic_order": "none"}, "notes_on_the_results": {"notes": ["The plasma frequency is 4.74 eV along a, 4.10 along c and 3.40 along b, with a root mean square of 4.12. On their own k-mesh, these sums have 0.38 states per eV and atom at the Fermi level.", "The resistivity times λ is 13.6 × 10⁻¹⁶ Ω m² along a, 18.3 along c and 26.7 along b, with a harmonic mean of 18.1."]}, "run_times": {"this_property": ["r²SCAN single point with band energies, 10 runs (14 atoms, 160 k-points): from 11 s (bands at 54 k-points) to 52 s (bands at 1,175 k-points) on 16 vCPUs (AMD EPYC), summing to 5.1 min.", "BoltzTraP2, band interpolation and Boltzmann transport, 5 runs (14 atoms, 8 bands): from 3 s (54 irreducible k-points) to 37 s (2,349 irreducible k-points) on 4 vCPUs (AMD EPYC), summing to 58 s.", "Together these used 86 vCPU-minutes."]}}